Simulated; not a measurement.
{"formula": "Y2PtZn3", "space_group": "Pmm2", "property": "Bader charges", "method": {"name": "r²SCAN, with Bader's analysis of the density", "program": "our DFT code", "known_error": "In our tests on over 100 crystals, our DFT code's and VASP's mean charges of an element differed by 0.01 e in the median, and by about 0.3 e at most, in perchlorates, where our DFT code's match a calculation with all the electrons."}, "notes": ["Sites are numbered by element in the order of the structure's list, and are given only where an element's atoms differ by 0.05 e or more.", "A Bader charge is not an oxidation state: in a salt it's usually smaller, and in an alloy it also counts how the atoms share the space.", "Our own script averages the atoms' charges, and gives any maximum of the density on a bond between two like atoms of a non-metal or metalloid to those atoms.", "Electrons between the atoms, as in an electride, count as an atom's unless the density has a maximum there.", "The values leave out spin–orbit coupling."], "structure": {"cell": {"a": 3.6, "b": 4.385, "c": 7.596}, "sites": [["Y", "1a", 0, 0, 0], ["Y", "1b", 0, 0.5, 0.4652], ["Pt", "1c", 0.5, 0, 0.3171], ["Zn", "1c", 0.5, 0, 0.657], ["Zn", "1d", 0.5, 0.5, 0.1393], ["Zn", "1d", 0.5, 0.5, 0.8111]], "relaxed_in": "r²SCAN", "starting_structure": "a calculated one from the Alexandria database"}, "values": {"mean_charges_e": {"Y": 1.72, "Pt": -1.71, "Zn": -0.58}, "charges_of_unlike_sites_e": {"Y1": 1.69, "Y2": 1.75, "Zn1": -0.54, "Zn2": -0.45, "Zn3": -0.73}, "mean_basin_volumes_Å3": {"Y": 15.8, "Pt": 27.2, "Zn": 20.4}}, "ground_state": {"method": "r²SCAN", "program": "our DFT code", "energy_above_hull_meV_per_atom": 36, "magnetic_order": "none"}, "run_times": {"this_property": ["Our DFT code, r²SCAN single point with Bader charges (6 atoms, 770 k-points): 39 s on 4 vCPUs (AMD EPYC)."]}}